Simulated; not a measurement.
{"formula": "Y3In2Ga2", "space_group": "C2/m", "property": "electric field gradients and quadrupole couplings", "method": {"name": "r²SCAN", "program": "dft", "known_error": "In our tests on 74 crystals, none a known magnet or with a U, 83 quadrupole couplings lay typically 10% from the measured ones, but small ones can be far off, and in four salts with nearly degenerate d orbitals Fe's Mössbauer splittings were mostly 1.6 to 3 times too large."}, "notes": ["The gradients are for atoms at rest. Vzz is the tensor's principal value of largest size. A coupling is the size of eQVzz/h, for the isotope's tabulated quadrupole moment Q (Stone, IAEA, INDC(NDS)-0833, 2021). A site's number counts its element's sites in the structure's order.", "Spin–orbit coupling is left out, which can move the gradients at and beside In. In our tests it moved some heavy elements' by next to nothing, and Bi's in Bi₂Se₃ by over half.", "The gradients are those of the magnetic state, whose order, uneven filling of the orbitals or slight distortion can give a site a gradient or an asymmetry that the structure's symmetry forbids. Where it makes a site's atoms differ, the largest is given. An NQR line leaves out the hyperfine field of that order, which would split it."], "caution": "Some of these results are doubtful; see the notes after them.", "values": {"sites": {"Y1": {"Vzz_1e21_V_per_m2": 4.26, "asymmetry": 0.97}, "Y2": {"Vzz_1e21_V_per_m2": 1.74, "asymmetry": 0.96}, "In": {"Vzz_1e21_V_per_m2": -7.69, "asymmetry": 0.54, "isotope": "115In", "quadrupole_coupling_size_MHz": 144, "highest_NQR_line_MHz": 23.4}, "Ga": {"Vzz_1e21_V_per_m2": 3.09, "asymmetry": 0.41, "Vzz_axis": "at 57° to its shortest bond (to Ga)", "isotope": "69Ga", "quadrupole_coupling_size_MHz": 12.8, "highest_NQR_line_MHz": 6.58}}}, "structure": {"cell": {"a": 11.498, "b": 4.063, "c": 8.164, "beta": 113.66}, "sites": [["Y", "2a", 0, 0, 0], ["Y", "4i", 0.1899, 0, 0.6542], ["In", "4i", 0.4605, 0, 0.6591], ["Ga", "4i", 0.3132, 0, 0.0586]], "relaxed_in": "r²SCAN", "starting_structure": "a calculated one from the Alexandria database"}, "ground_state": {"method": "r²SCAN", "program": "dft", "energy_above_hull_meV_per_atom": 52, "magnetic_order": "ferromagnetic", "kind_of_order_is_decided_in_this_method": false}, "notes_on_the_results": {"notes": ["By Löwdin's projections, Ga's p orbital along the axis of Vzz holds 0.79 electrons, and the two across it 0.86 each on average. These counts move charge from anions to cations, so they compare only between sites with like neighbours, and to about 0.03 electron. In our tests an imbalance of under 0.2 electron followed the gradient poorly.", "At Y1, Y2 and In, a coarser mesh of k-points may change the gradient by up to a quarter, or by 0.04 × 10²¹ V/m² where it is small.", "Where the asymmetry is near 1, Vzz's sign and axis say little.", "The remaining notes are on the crystal's structure and ground state.", "The magnetic order is undecided, since the lowest states are too close to rank with confidence. DFT often gives a metal weak moments that the real one lacks, so this one's may not be real."]}, "run_times": {"this_property": ["r²SCAN single point with electric field gradients, 2 runs (7 atoms, spin-polarised): 62 s (1,152 k-points) and 1.9 min (2,400 k-points) on 16 vCPUs (AMD EPYC).", "r²SCAN single point (7 atoms, 525 k-points, spin-polarised): 43 s on 16 vCPUs (AMD EPYC).", "Together these used 58 vCPU-minutes."]}}